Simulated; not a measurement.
{"material": "HfO2 with Ca on 3.12% of the cation sites, compensating vacancies on 1.56% of the O sites and uncompensated vacancies on 3.12% of the O sites, stress-free", "wanted": "its permittivity, stiffness and piezoelectric constants", "series": ["HfO2 with 1 Ca on cation sites, 1 anion vacancy and n uncompensated anion vacancies, in a cell of 32 formula units, stress-free: the number n changes", "Fluorite oxides with 1 Ca on cation sites, 1 anion vacancy and 2 uncompensated anion vacancies, in a cell of 32 formula units, stress-free: the host changes", "HfO2 with 1 X on cation sites, 1 anion vacancy and 2 uncompensated anion vacancies, in a cell of 32 formula units, stress-free: the element X changes"], "method": "Plane-wave PAW DFT in our DFT code, at 0 K, in a neutral periodic cell of 32 formula units, Hf31CaO61, with a smooth cutoff centred at 570 eV (510 in HSE06). Structures were searched with the learned potential PET-MAD, and relaxed on the forces of r²SCAN+rVV10. The cations are in one fixed quasi-random arrangement. Vacancies and guest anions are on the lowest sites that a search of each stress-free phase found. The search for the tetragonal phase leans against forms in which Hf and Zr lose their eighth bond, so such a form can lie lower. The cell's edges are relaxed and its angles held, but for the monoclinic one. Values in r²SCAN, PBEsol, LDA and HSE06 are each relaxed again in that functional, on its own lattice. Gaps are between the last filled and the first empty level on four k-points that include Γ, after a search for lower electronic states. Optical permittivities and Born charges are by perturbation theory, on k-points that our DFT code refines. The ions' harmonic response, the stiffness and the Berry phases are by finite differences on the k-point (¼, ¼, ¼), and in HSE06 on those four points.", "definitions": "Permittivities are relative and at fixed strain, stiffnesses are at fixed field, and piezoelectric constants are the proper ones. All are those of one domain, with no part from moving walls, hopping defects or a change of phase. Axes 1, 2 and 3 are x, y and z, which lie along or near each cell's a, b and c. In the polar phase a is the long axis, and c points along the polarisation as counted from the fluorite structure. The tetragonal phase has a cell like the fluorite's, and its fourfold axis is that of its largest shift, which is usually a. d33f is along c, with the plane across it clamped. A mean is a third of the trace. The effective polar frequency is that at which one vibration with all the Born charges' strength would give the ions' part of the permittivity. The shifts are means along axis 3, for a field or a strain along it, and linearity is tested only there. Coordinations are Hoppe's effective ones.", "known_errors": ["Mean errors of r²SCAN+rVV10 against measurements at room temperature, with marks that were set beforehand: monoclinic and polar fluorites' static permittivity, 17% on 4 values (mark 25%); bulk yttria-stabilised zirconia's static permittivity, 21% on 4 values (mark 20%) and 44% on 1 change with doping, which misses; doped tetragonal and cubic films' static permittivity, 41% on 6 values (mark 25%), which misses; yttria-stabilised zirconia's optical permittivity, 9% on 1 value (mark 10%).", "For HfO2 and its alloys alone, the sizes were off by these amounts: static permittivity −31 to +145% (8 values).", "For ZrO2 and its alloys alone, the sizes were off by these amounts: static permittivity −11 to +27% (6 values); optical permittivity +9% (1 value).", "Laboratories differ by up to about half on these permittivities. Stiffnesses, piezoelectric constants, strained films and uncompensated vacancies weren't checked against measurements.", "Against denser k-meshes, in one or two doped cells, the semilocal permittivities, stiffnesses and e33 moved by 0.2% at most, and the shears' e by under 2%, but the one k-point splits tetragonal HfO2's two equal principal values by up to 6%.", "In 16 polar cells VASP, along our DFT code's patterns of shifts, differed on average by 2.9% in the ions' part of ε33, 3.7% in e33 and 0.6% in C33.", "In 3 doped hafnias, the standard deviation between two or three quasi-random arrangements was 0 to 2% in the monoclinic phase's mean static permittivity, 1 to 5% in the polar one's, 18 to 39% in the tetragonal one's and 7 to 43% in e33.", "In 5 doped zirconias, the standard deviation between two or three quasi-random arrangements was 0 to 1% in the monoclinic phase's mean static permittivity, 1 to 10% in the polar one's, 2 to 7% in the tetragonal one's and 3 to 32% in e33."], "doubts": ["Some of these results are doubtful; see the notes after them."], "phases": {"polar orthorhombic (Pca2₁)": {"mean_static_permittivity": {"HSE06": 21.0}, "static_permittivity_11_22_33": {"HSE06": [18.6, 22.1, 22.3]}, "mean_optical_permittivity": {"HSE06": 4.65}, "e33_C_per_m2": {"HSE06": -1.31}, "e31_C_per_m2": {"HSE06": -1.51}, "e32_C_per_m2": {"HSE06": -1.26}, "e15_C_per_m2": {"HSE06": -0.26}, "e24_C_per_m2": {"HSE06": 0.48}, "d33_pm_per_V": {"HSE06": -2.0}, "d31_pm_per_V": {"HSE06": -3.1}, "d32_pm_per_V": {"HSE06": -1.5}, "d15_pm_per_V": {"HSE06": -3.3}, "d24_pm_per_V": {"HSE06": 5.3}, "d33f_pm_per_V": {"HSE06": -3.36}, "C11_C22_C33_GPa": {"HSE06": [353, 391, 387]}, "C23_C13_C12_GPa": {"HSE06": [129, 106, 138]}, "C44_C55_C66_GPa": {"HSE06": [91, 80, 119]}, "Hill_bulk_and_shear_moduli_GPa": {"HSE06": [208, 106]}, "gap_eV": {"HSE06": 2.39}, "lattice_constants_A": {"HSE06": [5.248, 5.032, 5.068]}}, "tetragonal (P4₂/nmc)": {"mean_static_permittivity": {"HSE06": 33.0}, "static_permittivity's_principal_values": {"HSE06": [19.3, 36.1, 43.5]}, "mean_optical_permittivity": {"HSE06": 4.67}, "gap_eV": {"HSE06": 1.83}, "lattice_constants_A": {"HSE06": [5.178, 5.069, 5.078]}, "share_of_Hf_and_Zr_with_eight_bonds_of_those_that_vacancies_allow": {"HSE06": 0.52}}, "monoclinic (P2₁/c)": {"mean_static_permittivity": {"HSE06": 17.7}, "static_permittivity's_principal_values": {"HSE06": [14.6, 18.3, 20.2]}, "mean_optical_permittivity": {"HSE06": 4.73}, "gap_eV": {"HSE06": 1.11}, "lattice_constants_A": {"HSE06": [5.303, 5.126, 5.173]}}}, "changes": {"from": "HfO2 with Ca on 3.12% of the cation sites and compensating vacancies on 1.56% of the O sites, stress-free", "the polar phase's mean static permittivity": {"HSE06": 0.2, "methods_agree_on_the_sign": "too close to tell"}, "the polar phase's e33, in C/m²": {"HSE06": -0.14, "methods_agree_on_the_sign": "yes"}, "the polar phase's d33 with its plane clamped, in pm/V": {"HSE06": -0.46, "methods_agree_on_the_sign": "yes"}, "the tetragonal phase's mean static permittivity": {"HSE06": 1.0, "methods_agree_on_the_sign": "no", "note": "In at least one method the other case's tetragonal cell is far from its pure phase."}, "the monoclinic phase's mean static permittivity": {"HSE06": 0.9, "methods_agree_on_the_sign": "yes"}}, "notes_on_the_results": {"doubts": ["In every method the tetragonal cell has distorted with the cell's own period, and only 52 to 62% of the Hf and Zr that could have eight bonds keep them. That can halve its permittivity.", "In r²SCAN the monoclinic phase's gap is under 0.6 eV, where a functional's error in the gap can weigh heavily on the responses."]}, "run_times": ["one phase's search with PET-MAD, and its r²SCAN+rVV10 relaxations in our DFT code, 6 runs (95 atoms): 601 to 2,834 s each on 4 vCPUs (AMD EPYC).", "r²SCAN+rVV10 single points in our DFT code with a vacancy on each distinct site, and relaxations with steps from PET-MAD, 6 runs (93 to 94 atoms): 1,626 to 6,909 s each on 8 vCPUs (AMD EPYC, Intel Xeon).", "r²SCAN+rVV10 relaxations and responses to fields and strains, for 3 phases, in our DFT code (93 atoms): 5,075 s on 16 vCPUs (Intel Xeon).", "the phases relaxed again in r²SCAN, in our DFT code, with steps from PET-MAD (93 atoms): 428 s on 8 vCPUs (AMD EPYC).", "r²SCAN relaxations and responses to fields and strains, for 3 phases, in our DFT code (93 atoms): 7,688 s on 16 vCPUs (Intel Xeon).", "the phases relaxed again in PBEsol, in our DFT code, with steps from PET-MAD (93 atoms): 221 s on 8 vCPUs (Intel Xeon).", "PBEsol relaxations and responses to fields and strains, for 3 phases, in our DFT code (93 atoms): 1,932 s on 16 vCPUs (AMD EPYC).", "the phases relaxed again in LDA, in our DFT code, with steps from PET-MAD (93 atoms): 283 s on 8 vCPUs (Intel Xeon).", "LDA relaxations and responses to fields and strains, for 3 phases, in our DFT code (93 atoms): 1,560 s on 16 vCPUs (Intel Xeon 6975P-C).", "HSE06 relaxations and responses to fields and strains, for 3 phases, in our DFT code (93 atoms): 661 s on one H100."]}